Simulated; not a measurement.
{"material": "amorphous Si₆₀N₄₀ at 2.467 g/cm³", "nominal_atomic_percent": {"N": 40.0, "Si": 60.0}, "how_its_cells_were_made": "Learned potentials (NEPs) cooled 6 melts of about 100 atoms (starting temperature 3400 to 3800 K) at 6.2 to 25 K/ps, at the stated density. Of several coolings of each, the amorphous one of lowest energy was annealed by the learned potential PET-MAD. The amorphous ones were 6 from NEP89. VASP, in r²SCAN+rVV10 without spin, then relaxed each glass's atoms at 0 K. Springs hindered gas molecules from forming while it was hot. The density is an input. So fast a quench leaves far more dangling bonds than a real film has, and the composition may really crystallise or unmix.", "cell": "Number 5 of 6. One cell's values scatter about the glass's.", "atoms_in_the_cell": {"N": 40, "Si": 60}, "structure": {"method": "A learned potential's quench, last relaxed in r²SCAN+rVV10 by our DFT code.", "cubic_cell_side_angstrom": 11.476, "positions_angstrom": {"N": [[1.46, 6.7, 3.92], [10.05, 1.85, 8.84], [7.97, 3.7, 9.41], [0.94, 0.71, 6.24], [2.95, 8.05, 11.37], [1.38, 4.83, 6.01], [5.38, 3.1, 10.2], [3.87, 3.59, 1.0], [0.4, 11.23, 3.99], [3.17, 1.4, 10.98], [7.59, 1.68, 3.25], [6.07, 10.18, 11.2], [3.4, 1.05, 8.02], [7.49, 1.04, 10.07], [10.0, 11.07, 10.52], [0.86, 11.46, 0.68], [8.66, 10.92, 7.93], [0.74, 9.36, 9.86], [4.47, 2.12, 3.29], [8.24, 0.16, 1.08], [2.41, 9.68, 5.72], [10.42, 10.03, 1.82], [3.41, 10.32, 9.8], [8.65, 3.62, 6.86], [5.69, 11.02, 8.42], [2.67, 4.31, 3.55], [1.07, 0.45, 9.45], [2.88, 2.4, 5.58], [8.72, 9.63, 5.42], [11.21, 9.94, 6.73], [1.73, 2.24, 1.96], [0.56, 2.57, 10.85], [6.25, 2.11, 7.68], [0.36, 2.73, 4.34], [3.77, 6.83, 2.35], [1.23, 2.76, 7.98], [5.81, 1.5, 0.92], [10.5, 1.4, 2.32], [9.67, 0.76, 5.44], [4.81, 0.34, 5.79]], "Si": [[0.58, 6.82, 2.37], [4.16, 7.14, 7.41], [5.99, 8.13, 8.58], [9.41, 3.45, 8.45], [9.64, 10.68, 6.43], [0.15, 2.75, 2.61], [4.55, 2.33, 0.02], [6.74, 2.46, 9.35], [10.94, 4.77, 1.64], [6.5, 4.84, 5.05], [8.79, 8.14, 4.48], [5.14, 9.99, 9.7], [10.12, 6.79, 5.9], [8.78, 6.93, 10.05], [3.1, 6.04, 3.74], [6.3, 8.46, 0.44], [0.96, 6.46, 5.56], [10.27, 7.16, 8.24], [0.34, 8.94, 8.11], [11.32, 1.19, 4.96], [8.8, 1.6, 1.94], [8.62, 8.17, 0.56], [9.03, 0.48, 9.34], [8.64, 4.09, 1.4], [11.42, 11.33, 2.29], [6.22, 6.58, 10.38], [2.99, 4.8, 11.46], [5.44, 7.37, 2.34], [4.67, 4.72, 9.83], [2.13, 1.67, 6.99], [0.62, 4.31, 11.09], [2.36, 9.12, 10.35], [1.62, 1.54, 0.37], [3.83, 10.41, 4.91], [5.61, 8.78, 4.3], [6.7, 4.77, 2.65], [3.2, 3.08, 2.48], [0.24, 10.9, 10.57], [2.64, 6.85, 1.01], [7.04, 10.19, 7.64], [3.9, 4.85, 7.69], [2.82, 0.47, 9.54], [4.9, 6.68, 5.29], [2.19, 8.22, 6.77], [9.31, 10.38, 0.52], [8.06, 4.87, 10.69], [1.58, 4.47, 7.75], [8.63, 5.04, 5.91], [0.96, 10.6, 5.59], [7.12, 2.8, 6.32], [6.83, 0.32, 0.1], [6.06, 2.3, 2.52], [3.85, 1.25, 4.66], [1.8, 3.6, 4.89], [11.17, 5.12, 8.99], [7.1, 10.35, 5.32], [10.16, 8.37, 2.43], [7.96, 1.08, 4.9], [0.3, 1.98, 9.23], [5.03, 0.81, 7.46]]}}, "density": {"method": "It's an input.", "g_per_cm3": 2.47}, "pressure": {"method": "The static pressure at that density, in r²SCAN+rVV10 by our DFT code.", "known_error": "It was within 1.5 GPa of VASP's in 19 films. It depends on the quench, and isn't a prediction of a deposited film's stress.", "gpa": -5.2}, "thermal_conductivity": {"method": "Calculated by the harmonic theory of Allen and Feldman, in r²SCAN+rVV10 without spin, by our plane-wave PAW DFT code. That relaxed the cell's atoms again at its volume, to 0.003 eV/Å, and found its force constants by perturbation theory, at 500 eV and the k-point (¼, ¼, ¼). They were interpolated to 4×4×4 wavevectors. The long-ranged forces of the Born charges are left out in this cell, where the filled and empty levels at that k-point, which may be a defect's, lie within 0.5 eV, and the levels there are smeared by 0.05 eV. A mode's diffusivity sums its couplings to the others by the heat flux, and we gave that sum's delta function a Gaussian's standard deviation of 1.4 meV, which is four spacings of the lower half of the modes. The modes have Bose–Einstein statistics, and the structure is frozen at every temperature. Anharmonicity, the long free paths of sound waves, any electrons' heat and a film's interfaces are left out.", "known_error": "It failed its check, and can read far too low. For 17 films of silicon nitride, silicon and carbon at room temperature, it gave a median 0.7 of the measured value, and 0.4 to 1.0 for eight in ten. It told them apart no better than one constant does. Hydrogenated silicon came out at a third of the measured value, and a bulk diamond-like carbon at under a tenth. Three carbon films read 0.8 to 1.5 at room temperature, and 0.4 to 0.9 at 100 K.", "cautions": ["Some of these results are doubtful; see the notes after them."], "at_300_k_w_per_m_k": 0.92, "along_x_y_and_z_at_300_k_w_per_m_k": [1.01, 0.739, 1.01], "by_temperature_w_per_m_k": {"100 K": 0.431, "150 K": 0.634, "200 K": 0.769, "250 K": 0.859, "300 K": 0.92, "400 K": 0.994, "500 K": 1.04, "600 K": 1.06}, "notes_on_the_results": {"cautions": ["In this cell, halving or doubling the Gaussian changes the value at 100 K by 15%."]}}, "run_times": ["r²SCAN+rVV10 relaxation, perturbation theory and Allen–Feldman sums in our DFT code (100 atoms): 694 s on 16 vCPUs (AMD EPYC)."]}